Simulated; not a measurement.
{"series": "Core levels after adsorption of benzotriazole on hydroxylated crystalline oxides", "what_changes": "the oxide", "about": "These values are gathered from the members' own records, and the series may have further members that aren't given here. A pair of members is compared in the methods that have both. The methods disagree on it if two put it in opposite orders, each by more than any stated margin, and it's otherwise too close to tell if one is within that margin. Signs are counted likewise. A percentage is null where the mean size is within the margin. Agreement between methods doesn't show that they're right.", "quantities": [{"quantity": "N 1s binding energy from the clean face's vacuum level, in eV", "methods_and_checks": ["Plane-wave PAW DFT in VASP 6.6.1, as the difference of total energies with and without a core hole, corrected on a surface for the hole's periodic images. Each functional takes the same structure, which r²SCAN+rVV10 in our DFT code relaxed, mostly from a learned potential's proposal. Each element's binding energies are tied to one measured line, so the functionals' agreement on their size shows little, and it's their changes between members that test them. The runs have a frozen core, and on our test molecules r²SCAN's 2p shifts of Al, Si, P and S were on average 6 to 7% larger than all-electron PySCF's, by up to 0.6 eV, and some metals' were off by as large a share or more. A small shift whose initial- and final-state parts nearly cancel can be off by a larger one. A member with unlike atoms of an element gives the sort that its note names. Unless the quantity names an element, that atom can be of another element from one member to the next, as the one that binds comes first. Outside metals each face has its own zero, its vacuum level, so a change of binding energy between faces includes that of their potentials, and spectra wouldn't show it as it stands. Members can differ in their site and coverage, and their own records have the known errors."], "members": [{"member": "hydroxylated α-Al₂O₃(0001), with 15.3 bridging OH per nm²", "note": "1s of N in benzotriazole (which has no bond to the surface), bonded to H, N and C; its sort is unchecked against measurements", "r²SCAN": 405.15, "HSE06": 405.21, "PBEsol": 405.18}, {"member": "α-cristobalite SiO₂(101) with 4.9 single silanols per nm²", "note": "1s of N in benzotriazole (which has no bond to the surface), bonded to 2 N; its sort is unchecked against measurements", "r²SCAN": 406.34, "HSE06": 406.46, "PBEsol": 406.39}, {"member": "hydroxylated anatase TiO₂(001), with 4.7 terminal OH per nm²", "note": "1s of N in benzotriazole, bonded to 2 N, and to Ti of the surface; its sort is unchecked against measurements", "r²SCAN": 406.41, "HSE06": 406.57, "PBEsol": 406.44}, {"member": "hydroxylated monoclinic ZrO₂(-111), with 4.5 bridging OH per nm²", "note": "1s of N in benzotriazole, bonded to 2 N, and to Zr of the surface; its sort is unchecked against measurements", "r²SCAN": 405.59, "HSE06": 405.75, "PBEsol": 405.66}, {"member": "hydroxylated monoclinic HfO₂(-111), with 2.3 terminal OH and 2.3 bridging OH per nm²", "note": "1s of N in benzotriazole, bonded to 2 N, and to Hf of the surface; its sort is unchecked against measurements", "r²SCAN": 406.05, "HSE06": 406.19, "PBEsol": 406.09}]}, {"quantity": "shift from free benzotriazole's N bonded to H, C and N, in eV", "methods_and_checks": ["Plane-wave PAW DFT in VASP 6.6.1, as the difference of total energies with and without a core hole, corrected on a surface for the hole's periodic images. Each functional takes the same structure, which r²SCAN+rVV10 in our DFT code relaxed, mostly from a learned potential's proposal. Each element's binding energies are tied to one measured line, so the functionals' agreement on their size shows little, and it's their changes between members that test them. The runs have a frozen core, and on our test molecules r²SCAN's 2p shifts of Al, Si, P and S were on average 6 to 7% larger than all-electron PySCF's, by up to 0.6 eV, and some metals' were off by as large a share or more. A small shift whose initial- and final-state parts nearly cancel can be off by a larger one. A member with unlike atoms of an element gives the sort that its note names. Unless the quantity names an element, that atom can be of another element from one member to the next, as the one that binds comes first. Outside metals each face has its own zero, its vacuum level, so a change of binding energy between faces includes that of their potentials, and spectra wouldn't show it as it stands. Members can differ in their site and coverage, and their own records have the known errors."], "members": [{"member": "hydroxylated α-Al₂O₃(0001), with 15.3 bridging OH per nm²", "note": "1s of N in benzotriazole (which has no bond to the surface), bonded to H, N and C; counted from free benzotriazole's N bonded to H, C and N; its sort is unchecked against measurements", "r²SCAN": -1.77, "HSE06": -1.76, "PBEsol": -1.8}, {"member": "α-cristobalite SiO₂(101) with 4.9 single silanols per nm²", "note": "1s of N in benzotriazole (which has no bond to the surface), bonded to H, N and C; counted from free benzotriazole's N bonded to H, C and N; its sort is unchecked against measurements", "r²SCAN": -0.19, "HSE06": -0.18, "PBEsol": -0.22}, {"member": "hydroxylated anatase TiO₂(001), with 4.7 terminal OH per nm²", "note": "1s of N in benzotriazole, bonded to H, N and C; counted from free benzotriazole's N bonded to H, C and N; its sort is unchecked against measurements", "r²SCAN": -0.15, "HSE06": -0.09, "PBEsol": -0.23}, {"member": "hydroxylated monoclinic ZrO₂(-111), with 4.5 bridging OH per nm²", "note": "1s of N in benzotriazole, bonded to H, N and C; counted from free benzotriazole's N bonded to H, C and N; its sort is unchecked against measurements", "r²SCAN": -1.52, "HSE06": -1.5, "PBEsol": -1.54}, {"member": "hydroxylated monoclinic HfO₂(-111), with 2.3 terminal OH and 2.3 bridging OH per nm²", "note": "1s of N in benzotriazole, bonded to H, N and C; counted from free benzotriazole's N bonded to H, C and N; its sort is unchecked against measurements", "r²SCAN": -1.05, "HSE06": -1.03, "PBEsol": -1.09}], "agreement": {"margin": 0.1, "all methods": {"on_each_member's_sign": {"agree": 4, "disagree": 0, "too_close_to_tell": 1}, "on_each_pair's_order": {"agree": 9, "disagree": 0, "too_close_to_tell": 1}}, "HSE06 against r²SCAN": {"on_each_member's_sign": {"agree": 4, "disagree": 0, "too_close_to_tell": 1}, "on_each_pair's_order": {"agree": 9, "disagree": 0, "too_close_to_tell": 1}, "mean_difference": 0.024, "mean_absolute_difference_as_percent_of_the_mean_size": 2.6, "mean_absolute_difference_in_changes_between_members_as_percent_of_their_mean_size": 2.4}, "PBEsol against r²SCAN": {"on_each_member's_sign": {"agree": 5, "disagree": 0}, "on_each_pair's_order": {"agree": 9, "disagree": 0, "too_close_to_tell": 1}, "mean_difference": -0.04, "mean_absolute_difference_as_percent_of_the_mean_size": 4.3, "mean_absolute_difference_in_changes_between_members_as_percent_of_their_mean_size": 2.8}}}, {"quantity": "C 1s binding energy from the clean face's vacuum level, in eV", "methods_and_checks": ["Plane-wave PAW DFT in VASP 6.6.1, as the difference of total energies with and without a core hole, corrected on a surface for the hole's periodic images. Each functional takes the same structure, which r²SCAN+rVV10 in our DFT code relaxed, mostly from a learned potential's proposal. Each element's binding energies are tied to one measured line, so the functionals' agreement on their size shows little, and it's their changes between members that test them. The runs have a frozen core, and on our test molecules r²SCAN's 2p shifts of Al, Si, P and S were on average 6 to 7% larger than all-electron PySCF's, by up to 0.6 eV, and some metals' were off by as large a share or more. A small shift whose initial- and final-state parts nearly cancel can be off by a larger one. A member with unlike atoms of an element gives the sort that its note names. Unless the quantity names an element, that atom can be of another element from one member to the next, as the one that binds comes first. Outside metals each face has its own zero, its vacuum level, so a change of binding energy between faces includes that of their potentials, and spectra wouldn't show it as it stands. Members can differ in their site and coverage, and their own records have the known errors."], "members": [{"member": "hydroxylated α-Al₂O₃(0001), with 15.3 bridging OH per nm²", "note": "1s of C in benzotriazole (which has no bond to the surface), bonded to N and 2 C; the mean of 1 at 290.05 and 1 at 290.46 in r²SCAN; its sort is unchecked against measurements", "r²SCAN": 290.26, "HSE06": 290.33, "PBEsol": 290.32}, {"member": "α-cristobalite SiO₂(101) with 4.9 single silanols per nm²", "note": "1s of C in benzotriazole (which has no bond to the surface), bonded to N and 2 C; the mean of 1 at 291.35 and 1 at 291.77 in r²SCAN; its sort is unchecked against measurements", "r²SCAN": 291.56, "HSE06": 291.63, "PBEsol": 291.62}, {"member": "hydroxylated anatase TiO₂(001), with 4.7 terminal OH per nm²", "note": "1s of C in benzotriazole, bonded to N and 2 C; the mean of 1 at 291.25 and 1 at 291.72 in r²SCAN; its sort is unchecked against measurements", "r²SCAN": 291.48, "HSE06": 291.6, "PBEsol": 291.51}, {"member": "hydroxylated monoclinic ZrO₂(-111), with 4.5 bridging OH per nm²", "note": "1s of C in benzotriazole, bonded to N and 2 C; the mean of 1 at 290.55 and 1 at 290.93 in r²SCAN; its sort is unchecked against measurements", "r²SCAN": 290.74, "HSE06": 290.84, "PBEsol": 290.8}, {"member": "hydroxylated monoclinic HfO₂(-111), with 2.3 terminal OH and 2.3 bridging OH per nm²", "note": "1s of C in benzotriazole, bonded to N and 2 C; the mean of 1 at 290.96 and 1 at 291.34 in r²SCAN; its sort is unchecked against measurements", "r²SCAN": 291.15, "HSE06": 291.24, "PBEsol": 291.2}], "agreement": {"margin": 0.1, "all methods": {"on_each_member's_sign": {"agree": 5, "disagree": 0}, "on_each_pair's_order": {"agree": 9, "disagree": 0, "too_close_to_tell": 1}}, "HSE06 against r²SCAN": {"on_each_member's_sign": {"agree": 5, "disagree": 0}, "on_each_pair's_order": {"agree": 9, "disagree": 0, "too_close_to_tell": 1}, "mean_difference": 0.09, "mean_absolute_difference_as_percent_of_the_mean_size": 0.0, "mean_absolute_difference_in_changes_between_members_as_percent_of_their_mean_size": 3.9}, "PBEsol against r²SCAN": {"on_each_member's_sign": {"agree": 5, "disagree": 0}, "on_each_pair's_order": {"agree": 9, "disagree": 0, "too_close_to_tell": 1}, "mean_difference": 0.052, "mean_absolute_difference_as_percent_of_the_mean_size": 0.0, "mean_absolute_difference_in_changes_between_members_as_percent_of_their_mean_size": 2.1}}}, {"quantity": "shift from free benzotriazole's C bonded to N and 2 C, in eV", "methods_and_checks": ["Plane-wave PAW DFT in VASP 6.6.1, as the difference of total energies with and without a core hole, corrected on a surface for the hole's periodic images. Each functional takes the same structure, which r²SCAN+rVV10 in our DFT code relaxed, mostly from a learned potential's proposal. Each element's binding energies are tied to one measured line, so the functionals' agreement on their size shows little, and it's their changes between members that test them. The runs have a frozen core, and on our test molecules r²SCAN's 2p shifts of Al, Si, P and S were on average 6 to 7% larger than all-electron PySCF's, by up to 0.6 eV, and some metals' were off by as large a share or more. A small shift whose initial- and final-state parts nearly cancel can be off by a larger one. A member with unlike atoms of an element gives the sort that its note names. Unless the quantity names an element, that atom can be of another element from one member to the next, as the one that binds comes first. Outside metals each face has its own zero, its vacuum level, so a change of binding energy between faces includes that of their potentials, and spectra wouldn't show it as it stands. Members can differ in their site and coverage, and their own records have the known errors."], "members": [{"member": "hydroxylated α-Al₂O₃(0001), with 15.3 bridging OH per nm²", "note": "1s of C in benzotriazole (which has no bond to the surface), bonded to N and 2 C; the mean of 1 at -1.12 and 1 at -1.33 in r²SCAN; counted from free benzotriazole's C bonded to N and 2 C (the one at 291.17 eV in r²SCAN, 1.38, 1.40 and 1.41 Å from its heavy neighbours) and free benzotriazole's C bonded to N and 2 C (the one at 291.79 eV in r²SCAN, 1.36, 1.39 and 1.41 Å from its heavy neighbours); its sort is unchecked against measurements", "r²SCAN": -1.23, "HSE06": -1.23, "PBEsol": -1.26}, {"member": "α-cristobalite SiO₂(101) with 4.9 single silanols per nm²", "note": "1s of C in benzotriazole (which has no bond to the surface), bonded to N and 2 C; the mean of 1 at 0.18 and 1 at -0.03 in r²SCAN; counted from free benzotriazole's C bonded to N and 2 C (the one at 291.17 eV in r²SCAN, 1.38, 1.40 and 1.41 Å from its heavy neighbours) and free benzotriazole's C bonded to N and 2 C (the one at 291.79 eV in r²SCAN, 1.36, 1.39 and 1.41 Å from its heavy neighbours); its sort is unchecked against measurements", "r²SCAN": 0.08, "HSE06": 0.08, "PBEsol": 0.04}, {"member": "hydroxylated anatase TiO₂(001), with 4.7 terminal OH per nm²", "note": "1s of C in benzotriazole, bonded to N and 2 C; the mean of 1 at 0.07 and 1 at -0.07 in r²SCAN; counted from free benzotriazole's C bonded to N and 2 C (the one at 291.17 eV in r²SCAN, 1.38, 1.40 and 1.41 Å from its heavy neighbours) and free benzotriazole's C bonded to N and 2 C (the one at 291.79 eV in r²SCAN, 1.36, 1.39 and 1.41 Å from its heavy neighbours); its sort is unchecked against measurements", "r²SCAN": 0.0, "HSE06": 0.04, "PBEsol": -0.07}, {"member": "hydroxylated monoclinic ZrO₂(-111), with 4.5 bridging OH per nm²", "note": "1s of C in benzotriazole, bonded to N and 2 C; the mean of 1 at -0.63 and 1 at -0.87 in r²SCAN; counted from free benzotriazole's C bonded to N and 2 C (the one at 291.17 eV in r²SCAN, 1.38, 1.40 and 1.41 Å from its heavy neighbours) and free benzotriazole's C bonded to N and 2 C (the one at 291.79 eV in r²SCAN, 1.36, 1.39 and 1.41 Å from its heavy neighbours); its sort is unchecked against measurements", "r²SCAN": -0.75, "HSE06": -0.72, "PBEsol": -0.78}, {"member": "hydroxylated monoclinic HfO₂(-111), with 2.3 terminal OH and 2.3 bridging OH per nm²", "note": "1s of C in benzotriazole, bonded to N and 2 C; the mean of 1 at -0.21 and 1 at -0.46 in r²SCAN; counted from free benzotriazole's C bonded to N and 2 C (the one at 291.17 eV in r²SCAN, 1.38, 1.40 and 1.41 Å from its heavy neighbours) and free benzotriazole's C bonded to N and 2 C (the one at 291.79 eV in r²SCAN, 1.36, 1.39 and 1.41 Å from its heavy neighbours); its sort is unchecked against measurements", "r²SCAN": -0.33, "HSE06": -0.31, "PBEsol": -0.38}], "agreement": {"margin": 0.1, "all methods": {"on_each_member's_sign": {"agree": 3, "disagree": 0, "too_close_to_tell": 2}, "on_each_pair's_order": {"agree": 9, "disagree": 0, "too_close_to_tell": 1}}, "HSE06 against r²SCAN": {"on_each_member's_sign": {"agree": 3, "disagree": 0, "too_close_to_tell": 2}, "on_each_pair's_order": {"agree": 9, "disagree": 0, "too_close_to_tell": 1}, "mean_difference": 0.018, "mean_absolute_difference_as_percent_of_the_mean_size": 3.8, "mean_absolute_difference_in_changes_between_members_as_percent_of_their_mean_size": 3.3}, "PBEsol against r²SCAN": {"on_each_member's_sign": {"agree": 3, "disagree": 0, "too_close_to_tell": 2}, "on_each_pair's_order": {"agree": 9, "disagree": 0, "too_close_to_tell": 1}, "mean_difference": -0.044, "mean_absolute_difference_as_percent_of_the_mean_size": 9.2, "mean_absolute_difference_in_changes_between_members_as_percent_of_their_mean_size": 3.0}}}, {"quantity": "shift from free benzotriazole's N bonded to 2 N, in eV", "methods_and_checks": ["Plane-wave PAW DFT in VASP 6.6.1, as the difference of total energies with and without a core hole, corrected on a surface for the hole's periodic images. Each functional takes the same structure, which r²SCAN+rVV10 in our DFT code relaxed, mostly from a learned potential's proposal. Each element's binding energies are tied to one measured line, so the functionals' agreement on their size shows little, and it's their changes between members that test them. The runs have a frozen core, and on our test molecules r²SCAN's 2p shifts of Al, Si, P and S were on average 6 to 7% larger than all-electron PySCF's, by up to 0.6 eV, and some metals' were off by as large a share or more. A small shift whose initial- and final-state parts nearly cancel can be off by a larger one. A member with unlike atoms of an element gives the sort that its note names. Unless the quantity names an element, that atom can be of another element from one member to the next, as the one that binds comes first. Outside metals each face has its own zero, its vacuum level, so a change of binding energy between faces includes that of their potentials, and spectra wouldn't show it as it stands. Members can differ in their site and coverage, and their own records have the known errors."], "members": [{"member": "hydroxylated α-Al₂O₃(0001), with 15.3 bridging OH per nm²", "note": "1s of N in benzotriazole (which has no bond to the surface), bonded to 2 N; counted from free benzotriazole's N bonded to 2 N; its sort is unchecked against measurements", "r²SCAN": -1.26, "HSE06": -1.26, "PBEsol": -1.28}, {"member": "α-cristobalite SiO₂(101) with 4.9 single silanols per nm²", "note": "1s of N in benzotriazole (which has no bond to the surface), bonded to 2 N; counted from free benzotriazole's N bonded to 2 N; its sort is unchecked against measurements", "r²SCAN": 0.18, "HSE06": 0.16, "PBEsol": 0.16}, {"member": "hydroxylated anatase TiO₂(001), with 4.7 terminal OH per nm²", "note": "1s of N in benzotriazole, bonded to 2 N, and to Ti of the surface; counted from free benzotriazole's N bonded to 2 N; its sort is unchecked against measurements", "r²SCAN": 0.26, "HSE06": 0.28, "PBEsol": 0.21}, {"member": "hydroxylated monoclinic ZrO₂(-111), with 4.5 bridging OH per nm²", "note": "1s of N in benzotriazole, bonded to 2 N, and to Zr of the surface; counted from free benzotriazole's N bonded to 2 N; its sort is unchecked against measurements", "r²SCAN": -0.56, "HSE06": -0.55, "PBEsol": -0.56}, {"member": "hydroxylated monoclinic HfO₂(-111), with 2.3 terminal OH and 2.3 bridging OH per nm²", "note": "1s of N in benzotriazole, bonded to 2 N, and to Hf of the surface; counted from free benzotriazole's N bonded to 2 N; its sort is unchecked against measurements", "r²SCAN": -0.11, "HSE06": -0.11, "PBEsol": -0.13}], "agreement": {"margin": 0.1, "all methods": {"on_each_member's_sign": {"agree": 5, "disagree": 0}, "on_each_pair's_order": {"agree": 9, "disagree": 0, "too_close_to_tell": 1}}, "HSE06 against r²SCAN": {"on_each_member's_sign": {"agree": 5, "disagree": 0}, "on_each_pair's_order": {"agree": 9, "disagree": 0, "too_close_to_tell": 1}, "mean_difference": 0.002, "mean_absolute_difference_as_percent_of_the_mean_size": 2.1, "mean_absolute_difference_in_changes_between_members_as_percent_of_their_mean_size": 2.4}, "PBEsol against r²SCAN": {"on_each_member's_sign": {"agree": 5, "disagree": 0}, "on_each_pair's_order": {"agree": 9, "disagree": 0, "too_close_to_tell": 1}, "mean_difference": -0.022, "mean_absolute_difference_as_percent_of_the_mean_size": 4.6, "mean_absolute_difference_in_changes_between_members_as_percent_of_their_mean_size": 2.6}}}, {"quantity": "shift from free benzotriazole's N bonded to N and C, in eV", "methods_and_checks": ["Plane-wave PAW DFT in VASP 6.6.1, as the difference of total energies with and without a core hole, corrected on a surface for the hole's periodic images. Each functional takes the same structure, which r²SCAN+rVV10 in our DFT code relaxed, mostly from a learned potential's proposal. Each element's binding energies are tied to one measured line, so the functionals' agreement on their size shows little, and it's their changes between members that test them. The runs have a frozen core, and on our test molecules r²SCAN's 2p shifts of Al, Si, P and S were on average 6 to 7% larger than all-electron PySCF's, by up to 0.6 eV, and some metals' were off by as large a share or more. A small shift whose initial- and final-state parts nearly cancel can be off by a larger one. A member with unlike atoms of an element gives the sort that its note names. Unless the quantity names an element, that atom can be of another element from one member to the next, as the one that binds comes first. Outside metals each face has its own zero, its vacuum level, so a change of binding energy between faces includes that of their potentials, and spectra wouldn't show it as it stands. Members can differ in their site and coverage, and their own records have the known errors."], "members": [{"member": "hydroxylated α-Al₂O₃(0001), with 15.3 bridging OH per nm²", "note": "1s of N in benzotriazole (which has no bond to the surface), bonded to N and C; counted from free benzotriazole's N bonded to N and C; its sort is unchecked against measurements", "r²SCAN": -1.18, "HSE06": -1.19, "PBEsol": -1.21}, {"member": "α-cristobalite SiO₂(101) with 4.9 single silanols per nm²", "note": "1s of N in benzotriazole (which has no bond to the surface), bonded to N and C; counted from free benzotriazole's N bonded to N and C; its sort is unchecked against measurements", "r²SCAN": 0.3, "HSE06": 0.28, "PBEsol": 0.29}, {"member": "hydroxylated anatase TiO₂(001), with 4.7 terminal OH per nm²", "note": "1s of N in benzotriazole, bonded to N and C; counted from free benzotriazole's N bonded to N and C; its sort is unchecked against measurements", "r²SCAN": 0.12, "HSE06": 0.14, "PBEsol": 0.05}, {"member": "hydroxylated monoclinic ZrO₂(-111), with 4.5 bridging OH per nm²", "note": "1s of N in benzotriazole, bonded to N and C; counted from free benzotriazole's N bonded to N and C; its sort is unchecked against measurements", "r²SCAN": -0.76, "HSE06": -0.75, "PBEsol": -0.79}, {"member": "hydroxylated monoclinic HfO₂(-111), with 2.3 terminal OH and 2.3 bridging OH per nm²", "note": "1s of N in benzotriazole, bonded to N and C; counted from free benzotriazole's N bonded to N and C; its sort is unchecked against measurements", "r²SCAN": -0.29, "HSE06": -0.28, "PBEsol": -0.32}], "agreement": {"margin": 0.1, "all methods": {"on_each_member's_sign": {"agree": 4, "disagree": 0, "too_close_to_tell": 1}, "on_each_pair's_order": {"agree": 10, "disagree": 0}}, "HSE06 against r²SCAN": {"on_each_member's_sign": {"agree": 5, "disagree": 0}, "on_each_pair's_order": {"agree": 10, "disagree": 0}, "mean_difference": 0.002, "mean_absolute_difference_as_percent_of_the_mean_size": 2.6, "mean_absolute_difference_in_changes_between_members_as_percent_of_their_mean_size": 2.6}, "PBEsol against r²SCAN": {"on_each_member's_sign": {"agree": 4, "disagree": 0, "too_close_to_tell": 1}, "on_each_pair's_order": {"agree": 10, "disagree": 0}, "mean_difference": -0.034, "mean_absolute_difference_as_percent_of_the_mean_size": 6.4, "mean_absolute_difference_in_changes_between_members_as_percent_of_their_mean_size": 3.1}}}, {"quantity": "shift from free benzotriazole's C bonded to H and 2 C, in eV", "methods_and_checks": ["Plane-wave PAW DFT in VASP 6.6.1, as the difference of total energies with and without a core hole, corrected on a surface for the hole's periodic images. Each functional takes the same structure, which r²SCAN+rVV10 in our DFT code relaxed, mostly from a learned potential's proposal. Each element's binding energies are tied to one measured line, so the functionals' agreement on their size shows little, and it's their changes between members that test them. The runs have a frozen core, and on our test molecules r²SCAN's 2p shifts of Al, Si, P and S were on average 6 to 7% larger than all-electron PySCF's, by up to 0.6 eV, and some metals' were off by as large a share or more. A small shift whose initial- and final-state parts nearly cancel can be off by a larger one. A member with unlike atoms of an element gives the sort that its note names. Unless the quantity names an element, that atom can be of another element from one member to the next, as the one that binds comes first. Outside metals each face has its own zero, its vacuum level, so a change of binding energy between faces includes that of their potentials, and spectra wouldn't show it as it stands. Members can differ in their site and coverage, and their own records have the known errors."], "members": [{"member": "hydroxylated α-Al₂O₃(0001), with 15.3 bridging OH per nm²", "note": "1s of C in benzotriazole (which has no bond to the surface), bonded to H and 2 C; counted from free benzotriazole's C bonded to H and 2 C (the mean of 4 such atoms, at 290.61 eV in r²SCAN, which lie from 290.48 to 290.77); its sort is unchecked against measurements", "r²SCAN": -1.08, "HSE06": -1.07, "PBEsol": -1.11}, {"member": "α-cristobalite SiO₂(101) with 4.9 single silanols per nm²", "note": "1s of C in benzotriazole (which has no bond to the surface), bonded to H and 2 C; counted from free benzotriazole's C bonded to H and 2 C (the mean of 4 such atoms, at 290.61 eV in r²SCAN, which lie from 290.48 to 290.77); its sort is unchecked against measurements", "r²SCAN": -0.03, "HSE06": -0.02, "PBEsol": -0.06}, {"member": "hydroxylated anatase TiO₂(001), with 4.7 terminal OH per nm²", "note": "1s of C in benzotriazole, bonded to H and 2 C; counted from free benzotriazole's C bonded to H and 2 C (the mean of 4 such atoms, at 290.61 eV in r²SCAN, which lie from 290.48 to 290.77); its sort is unchecked against measurements", "r²SCAN": -0.07, "HSE06": -0.03, "PBEsol": -0.14}, {"member": "hydroxylated monoclinic ZrO₂(-111), with 4.5 bridging OH per nm²", "note": "1s of C in benzotriazole, bonded to H and 2 C; counted from free benzotriazole's C bonded to H and 2 C (the mean of 4 such atoms, at 290.61 eV in r²SCAN, which lie from 290.48 to 290.77); its sort is unchecked against measurements", "r²SCAN": -0.61, "HSE06": -0.57, "PBEsol": -0.64}, {"member": "hydroxylated monoclinic HfO₂(-111), with 2.3 terminal OH and 2.3 bridging OH per nm²", "note": "1s of C in benzotriazole, bonded to H and 2 C; counted from free benzotriazole's C bonded to H and 2 C (the mean of 4 such atoms, at 290.61 eV in r²SCAN, which lie from 290.48 to 290.77); its sort is unchecked against measurements", "r²SCAN": -0.23, "HSE06": -0.2, "PBEsol": -0.28}], "agreement": {"margin": 0.1, "all methods": {"on_each_member's_sign": {"agree": 3, "disagree": 0, "too_close_to_tell": 2}, "on_each_pair's_order": {"agree": 9, "disagree": 0, "too_close_to_tell": 1}}, "HSE06 against r²SCAN": {"on_each_member's_sign": {"agree": 3, "disagree": 0, "too_close_to_tell": 2}, "on_each_pair's_order": {"agree": 9, "disagree": 0, "too_close_to_tell": 1}, "mean_difference": 0.026, "mean_absolute_difference_as_percent_of_the_mean_size": 6.4, "mean_absolute_difference_in_changes_between_members_as_percent_of_their_mean_size": 3.4}, "PBEsol against r²SCAN": {"on_each_member's_sign": {"agree": 3, "disagree": 0, "too_close_to_tell": 2}, "on_each_pair's_order": {"agree": 9, "disagree": 0, "too_close_to_tell": 1}, "mean_difference": -0.042, "mean_absolute_difference_as_percent_of_the_mean_size": 10.4, "mean_absolute_difference_in_changes_between_members_as_percent_of_their_mean_size": 3.8}}}, {"quantity": "shift from the substrate's own line, of a surface atom that the species has changed, in eV", "methods_and_checks": ["Plane-wave PAW DFT in VASP 6.6.1, as the difference of total energies with and without a core hole, corrected on a surface for the hole's periodic images. Each functional takes the same structure, which r²SCAN+rVV10 in our DFT code relaxed, mostly from a learned potential's proposal. Each element's binding energies are tied to one measured line, so the functionals' agreement on their size shows little, and it's their changes between members that test them. The runs have a frozen core, and on our test molecules r²SCAN's 2p shifts of Al, Si, P and S were on average 6 to 7% larger than all-electron PySCF's, by up to 0.6 eV, and some metals' were off by as large a share or more. A small shift whose initial- and final-state parts nearly cancel can be off by a larger one. A member with unlike atoms of an element gives the sort that its note names. Unless the quantity names an element, that atom can be of another element from one member to the next, as the one that binds comes first. Outside metals each face has its own zero, its vacuum level, so a change of binding energy between faces includes that of their potentials, and spectra wouldn't show it as it stands. Members can differ in their site and coverage, and their own records have the known errors."], "members": [{"member": "hydroxylated anatase TiO₂(001), with 4.7 terminal OH per nm²", "note": "2p3/2 of surface Ti bonded to 5 O, and to N of the species; its sort is unchecked against measurements", "r²SCAN": -0.03, "HSE06": -0.07, "PBEsol": 0.01}, {"member": "hydroxylated monoclinic ZrO₂(-111), with 4.5 bridging OH per nm²", "note": "3d5/2 of surface Zr bonded to 6 O, and to N of the species; its sort is unchecked against measurements", "r²SCAN": 0.23, "HSE06": 0.26, "PBEsol": 0.21}, {"member": "hydroxylated monoclinic HfO₂(-111), with 2.3 terminal OH and 2.3 bridging OH per nm²", "note": "4f7/2 of surface Hf bonded to 6 O, and to N of the species; its sort is unchecked against measurements", "r²SCAN": 0.11, "HSE06": 0.13, "PBEsol": 0.1}], "agreement": {"margin": 0.1, "all methods": {"on_each_member's_sign": {"agree": 1, "disagree": 0, "too_close_to_tell": 2}, "on_each_pair's_order": {"agree": 2, "disagree": 0, "too_close_to_tell": 1}}, "HSE06 against r²SCAN": {"on_each_member's_sign": {"agree": 2, "disagree": 0, "too_close_to_tell": 1}, "on_each_pair's_order": {"agree": 3, "disagree": 0}, "mean_difference": 0.00333, "mean_absolute_difference_as_percent_of_the_mean_size": 24.3, "mean_absolute_difference_in_changes_between_members_as_percent_of_their_mean_size": 26.9}, "PBEsol against r²SCAN": {"on_each_member's_sign": {"agree": 1, "disagree": 0, "too_close_to_tell": 2}, "on_each_pair's_order": {"agree": 2, "disagree": 0, "too_close_to_tell": 1}, "mean_difference": 0.00333, "mean_absolute_difference_as_percent_of_the_mean_size": 18.9, "mean_absolute_difference_in_changes_between_members_as_percent_of_their_mean_size": 23.1}}}]}